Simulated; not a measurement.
{"formula": "Lu2Co2O7", "space_group": "I4_1/a", "property": "Bader charges", "method": {"name": "r²SCAN+U (U = 2.3 eV on Co), with Bader's analysis of the density", "program": "our DFT code", "known_error": "In our tests on over 100 crystals, our DFT code's and VASP's mean charges of an element differed by 0.01 e in the median, and by about 0.3 e at most, in perchlorates, where our DFT code's match a calculation with all the electrons."}, "notes": ["Sites are numbered by element in the order of the structure's list, and are given only where an element's atoms differ by 0.05 e or more.", "A Bader charge is not an oxidation state: in a salt it's usually smaller, and in an alloy it also counts how the atoms share the space.", "Our own script averages the atoms' charges, and gives any maximum of the density on a bond between two like atoms of a non-metal or metalloid to those atoms.", "The remaining notes are on the crystal's structure and ground state.", "In our tests on oxides, the gap in r²SCAN with a U missed measured ones by 0.5 eV on average, and was about as often too wide as too narrow.", "r²SCAN+U can choose the wrong magnetic order, or give one to a crystal that really has none.", "With a U, an order of the d orbitals can distort a crystal far more than it really does."], "values": {"mean_charges_e": {"Lu": 2.23, "Co": 1.71, "O": -1.13}, "charges_of_unlike_sites_e": {"O1": -1.41, "O2": -1.07, "O3": -1.08}, "mean_basin_volumes_Å3": {"Lu": 11.2, "Co": 6.9, "O": 11.2}}, "structure": {"origin_choice": 2, "cell": {"a": 6.868, "c": 9.734}, "sites": [["Lu", "8c", 0, 0, 0], ["Co", "8d", 0, 0, 0.5], ["O", "4a", 0, 0.25, 0.125], ["O", "8e", 0, 0.25, 0.4205], ["O", "16f", 0.2045, 0.0448, 0.6226]], "relaxed_in": "r²SCAN+U (U = 2.3 eV on Co)", "starting_structure": "a calculated one from the Materials Project"}, "ground_state": {"method": "r²SCAN+U", "program": "our DFT code", "energy_above_hull_meV_per_atom": 39, "magnetic_order": "antiferromagnetic"}, "notes_on_the_results": {"notes": ["The remaining notes are on the crystal's structure and ground state.", "The crystal's structure is within 0.1 Å of space group Fd-3m.", "The crystal's relaxation began in space group Fd-3m with 22 atoms in the primitive cell, and didn't keep that symmetry."]}, "run_times": {"this_property": ["Our DFT code, r²SCAN+U single point with Bader charges (22 atoms, 200 k-points, spin-polarised): 3.4 min on 16 vCPUs (Intel Xeon)."]}}